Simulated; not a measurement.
{"formula": "TlZnVF6", "space_group": "Imma", "property": "relaxed structure and formation energy", "method": {"name": "r²SCAN+U (U = 1 eV on V)", "program": "our DFT code", "known_error": "On oxides and halides with a U in our tests, it missed measured formation enthalpies by 0.03 eV per atom and volumes by 1% on average. Its competing phases and elements may have used any of our builds. Put on one zero, their energies agreed within 0.13 meV per atom in nine of ten, but about one magnetic run in fifty ended in another state."}, "notes": ["A learned potential took the relaxation's first steps, and DFT finished it. No distortion of lower symmetry was looked for, except any that an order of spins or orbitals brings, so the crystal may be unstable against one.", "The values with spin–orbit coupling rest on a further run, with no atom moved and the spins started along c. All the others leave it out. In our tests on six compounds, our DFT code and VASP differed by 0.01 eV per atom on average in the coupling's effect on the formation energy.", "The hull is built from a list of measured and predicted phases of these elements, in the same method. Most of those were relaxed by a learned potential and then loosely by DFT, which in a few left the potential's cell as it was.", "The energies of the metals with a U, and of O₂, F₂ and Cl₂, each have a shift that is fitted to measured formation enthalpies.", "In our tests on fluorides of Cr and Co, the method favoured the metal's higher valence by about 0.2 eV per metal atom, which bears on the energy above the hull.", "A label such as F1 counts that element's sites, in the structure's order.", "The formation energy is relative to hcp Tl, hcp Zn, V's fitted energy and F₂'s fitted energy.", "Our list of phases has no other structure of this formula, so none was compared.", "In our tests on five chlorides and bromides, the gap in r²SCAN with a U was up to 1.5 eV too narrow. We have tested no fluoride, whose gap may be several eV too narrow.", "r²SCAN+U can choose the wrong magnetic order, or give one to a crystal that really has none."], "caution": "Some of these results are doubtful; see the notes after them.", "values": {"formation_energy_eV_per_atom": -2.74, "energy_above_hull_meV_per_atom": 14, "band_gap_eV": 1.85, "gap_is_direct": false, "least_direct_gap_eV": 1.87, "density_g_per_cm3": 5.19, "volume_Å3_per_atom": 15.45, "magnetic_order": "antiferromagnetic", "kind_of_order_is_decided_in_this_method": true, "net_moment_μB_per_formula_unit": 0.0, "formation_energy_with_spin_orbit_eV_per_atom": -2.717, "band_gap_with_spin_orbit_eV": 1.84, "dimensions_of_bonding": 3, "is_polar": false, "nearest_neighbours_Å": {"V–F": 1.91, "Zn–F": 1.98, "Tl–F": 2.68}, "neighbours": {"Tl": "5 F (1 at 2.68 and 4 at 3.17 Å) [4 more F at 3.44 Å]", "Zn": "6 F (2 at 1.98 and 4 at 2.03 Å) [ZnF₆ octahedron, angles 85 to 95°]", "V": "6 F (4 at 1.91 and 2 at 1.98 Å) [VF₆ octahedron]", "F1": "2 Zn at 1.98 Å (131° apart) and 1 Tl at 2.68 Å", "F2": "2 V at 1.98 Å (141° apart)", "F3": "1 V at 1.91 Å, 1 Zn at 2.03 Å (V–F–Zn 136°) and 1 Tl at 3.17 Å"}, "shortest_distances_of_other_pairs_Å": {"Zn–Zn": 3.59, "Zn–V": 3.66, "V–V": 3.73, "Tl–Zn": 3.93}, "lowest_mixture_of_other_formulas": [{"formula": "TlVF4", "space_group": "C2/c", "share_of_atoms": 0.667, "formation_energy_eV_per_atom": -2.828, "structure_is_by_analogy": true}, {"formula": "ZnF2", "space_group": "P4_2/mnm", "share_of_atoms": 0.333, "formation_energy_eV_per_atom": -2.605, "structure_is_from": "the Materials Project"}], "energy_above_that_mixture_meV_per_atom": 14}, "structure": {"cell": {"a": 7.184, "b": 7.465, "c": 10.368}, "sites": [["Tl", "4e", 0, 0.25, 0.5876], ["Zn", "4c", 0.25, 0.25, 0.25], ["V", "4a", 0, 0, 0], ["F", "4e", 0, 0.25, 0.3295], ["F", "4e", 0, 0.25, 0.9367], ["F", "16j", 0.1927, 0.0507, 0.1222]], "relaxed_in": "r²SCAN+U (U = 1 eV on V)", "before_relaxation": {"source": "a calculated one from the Alexandria database", "space_group": "Imma", "cell": {"a": 7.343, "b": 7.594, "c": 10.584}, "sites": [["Tl", "4e", 0, 0.25, 0.5872], ["Zn", "4c", 0.25, 0.25, 0.25], ["V", "4a", 0, 0, 0], ["F", "4e", 0, 0.25, 0.3294], ["F", "4e", 0, 0.25, 0.9377], ["F", "16j", 0.1927, 0.0498, 0.1223]]}}, "notes_on_the_results": {"notes": ["Through its 5 F, Tl shares corners with 6 Zn and 4 V. Through its 6 F, Zn shares corners with 6 Tl, 2 Zn (Zn–F–Zn 131°) and 4 V. Through its 6 F, V shares corners with 4 Tl, 4 Zn and 2 V (V–F–V 141°).", "Occupations of the d shells' natural orbitals, out of 1 for each spin, with U = 1 eV on V: V, majority 0.99 × 2, 0.22, 0.17, 0.12 and minority 0.19, 0.16, 0.09, 0.07 × 2.", "The electrons with a U may settle in several states, and this is the lowest that a search found in this cell.", "The band gap is indirect, from Γ to a point near k = (0, 0.25, 0.56). The least direct gap lies at Γ. Here k is in the reciprocal axes of the conventional cell."]}, "run_times": {"relaxation_and_ground_state": ["The learned potential PET-OMat, first guess at the structure, which DFT may not use (18 atoms): 10 s on 4 vCPUs (AMD EPYC).", "Our DFT code, r²SCAN+U single point, 9 runs (18 atoms, spin-polarised): from 16 s (3×3×3 k-mesh, light settings) to 41 s (45 k-points) on 4 vCPUs (Intel Xeon), summing to 3.8 min.", "Our DFT code, r²SCAN+U single point, 7 runs (spin-polarised, light settings): from 19 s (36 atoms, 24 k-points) to 42 s (36 atoms, 32 k-points) on 16 vCPUs (Intel Xeon), summing to 3.3 min.", "Our DFT code, r²SCAN+U search for the lowest filling of the orbitals, 2 runs (18 atoms, 2×2×2 k-mesh, spin-polarised, light settings): 22 s to 4.1 min each on 4 vCPUs (Intel Xeon).", "Our DFT code, r²SCAN+U relaxation, 3 runs (18 atoms, spin-polarised): from 21 s (45 k-points, 8 steps) to 38 s (144 k-points, 4 steps) on 16 vCPUs (Intel Xeon), summing to 91 s.", "Our DFT code, r²SCAN+U single point (18 atoms, 45 k-points, light settings): 26 s on 4 vCPUs (Intel Xeon).", "Our DFT code, r²SCAN+U single point with band energies, 3 runs (18 atoms, spin-polarised): from 8 s (3×3×3 k-mesh, bands at 13 k-points) to 39 s (144 k-points, bands at 79 k-points) on 16 vCPUs (Intel Xeon), summing to 85 s.", "Our DFT code, r²SCAN+U+SOC single point with band energies (18 atoms, 3×3×3 k-mesh, bands at 13 k-points): 26 s on 16 vCPUs (Intel Xeon).", "Together these used 2.4 vCPU-hours."]}}